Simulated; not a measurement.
{"formula": "BiGaGeO5", "space_group": "C2/c", "property": "orbital make-up of the electronic states", "method": {"name": "r²SCAN, with Löwdin's projections of the states", "program": "our DFT code", "known_error": "In our tests on 61 crystals, our DFT code and VASP agreed within 0.05 eV on a centre and 1 point on a share nine times in ten, but another choice of orbitals often changes a share by 10 to 60% of itself, and typically moves a centre by 0.1 eV, or by 0.3 for an early metal's d and 0.7 for a metal's p."}, "notes": ["Our DFT code projects the states on free atoms' orbitals, made orthogonal by Löwdin's method, and our own script averages over energy, so counts and shares are approximate.", "A shell's centre is the mean energy of the middle 80% of its filled states, over all its element's atoms, and its marks are the means around their 10% and 90% points. Its count includes its share of the bonds, so a formally empty shell has one too.", "What a shell has below the lowest energy that is counted, as in the 2s bands of N, O and F, is left out, so its count can be short.", "Energies are from the valence-band top, and states are counted down to −12 eV, or −17 for Bi 6s, Ga 4s and Ge 4s. A shell may have gaps between its marks, so its centre is a mean and needn't be a level. Weight in a distant band can pull a mark far out, and the centre too.", "The shares of the highest filled and the lowest empty state are means over any states that are degenerate with them. Those within 0.3 eV can differ, since a flatter band nearby can outweigh that state.", "The rest of the states lies in shells that aren't named, such as most elements' outer s, or in no orbital, as between the atoms.", "These states are calculated without spin–orbit coupling, which would split Bi 6p.", "The remaining notes are on the crystal's structure and ground state.", "With spin–orbit coupling a gap in r²SCAN is usually too narrow, so it needn't be nearer the real one than the gap without."], "structure": {"cell": {"a": 6.681, "b": 9.073, "c": 6.985, "beta": 112.54}, "sites": [["Bi", "4e", 0, 0.3136, 0.25], ["Ga", "4a", 0, 0, 0], ["Ge", "4e", 0, 0.6758, 0.25], ["O", "4e", 0, 0.076, 0.25], ["O", "8f", 0.1097, 0.2107, 0.6069], ["O", "8f", 0.192, 0.4332, 0.9364]], "relaxed_in": "r²SCAN", "starting_structure": "a calculated one from the Alexandria database"}, "values": {"filled_shells": {"Bi 6s": {"electrons_per_atom": 1.8, "centre_eV": -8.1, "lower_mark_eV": -9.6, "upper_mark_eV": -0.6}, "Bi 6p": {"electrons_per_atom": 1.2, "centre_eV": -3.59, "lower_mark_eV": -5.2, "upper_mark_eV": -1.7}, "Ga 4s": {"electrons_per_atom": 0.5, "centre_eV": -6.13, "lower_mark_eV": -8.0, "upper_mark_eV": -3.5}, "Ga 4p": {"electrons_per_atom": 0.7, "centre_eV": -4.06, "lower_mark_eV": -6.5, "upper_mark_eV": -2.0}, "Ge 4s": {"electrons_per_atom": 0.6, "centre_eV": -7.23, "lower_mark_eV": -8.3, "upper_mark_eV": -4.8}, "Ge 4p": {"electrons_per_atom": 1.0, "centre_eV": -4.26, "lower_mark_eV": -6.0, "upper_mark_eV": -2.2}, "O 2p": {"electrons_per_atom": 5.0, "centre_eV": -2.61, "lower_mark_eV": -6.0, "upper_mark_eV": -0.6}}, "shares_within_0.3_eV_of_the_valence_band_top_percent": {"O 2p": 82, "Bi 6s": 14, "Bi 6p": 2, "Ge 4p": 1, "the rest": 2}, "shares_within_0.3_eV_of_the_conduction_band_bottom_percent": {"Bi 6p": 72, "O 2p": 13, "Ga 4p": 3, "Ge 4s": 1, "the rest": 10}, "shares_of_the_highest_filled_state_percent": {"O 2p": 79, "Bi 6s": 17, "Bi 6p": 2, "the rest": 1}, "shares_of_the_lowest_empty_state_percent": {"Bi 6p": 76, "O 2p": 10, "Ga 4p": 3, "Ge 4s": 1, "Ga 4s": 1, "Bi 6s": 1, "the rest": 10}}, "ground_state": {"method": "r²SCAN", "program": "our DFT code", "energy_above_hull_meV_per_atom": 39, "magnetic_order": "none"}, "notes_on_the_results": {"notes": ["The remaining notes are on the crystal's structure and ground state.", "Without spin–orbit coupling, a wide gap in r²SCAN of an oxide of Bi is typically within about 10% of the measured edge of absorption."]}, "run_times": {"this_property": ["Our DFT code, r²SCAN single point with density of states (16 atoms, 100 k-points, 1,089-point k-mesh for the density of states): 28 s on 16 vCPUs (AMD EPYC)."]}}